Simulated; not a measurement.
{"series": "Capture at the levels of B_Ga–Fe_Ga in wurtzite GaN", "what_changes": "the charge", "about": "These values are gathered from the members' own records, and the series may have further members that aren't given here. A pair of members is compared in the methods that have both. The methods disagree on it if two put it in opposite orders, each by more than any stated margin, and it's otherwise too close to tell if one is within that margin. Signs are counted likewise. A percentage is null where the mean size is within the margin. Agreement between methods doesn't show that they're right.", "quantities": [{"quantity": "the level above the valence band, in eV", "methods_and_checks": ["DFT, in supercells of 120 to 224 sites, with the screened hybrid HSE06, r²SCAN with 1/ε∞ of exact exchange (DD-r²SCAN), the middle-range hybrid HISS and plain r²SCAN. Each has its own band edges and its own curves, along the line between the two charges' minima. A small v is a vacancy. HSE06's levels passed their lab check, missing 55 measured ones, mostly in Si, Ge and GaN, by 0.13 eV on average (10% of the gap), while HISS's and r²SCAN's failed it. HSE06's differences within a host missed by 0.14 eV, nearly their own mean size, its only three in oxides were about 0.4 eV too shallow, and no gate oxide or silicon nitride was checked."], "members": [{"member": "(+1/0)", "note": "Its own record has further notes.", "DD-r²SCAN": 0.57, "HISS": 0.71, "r²SCAN": 0.06}, {"member": "(0/-1)", "HSE06": 2.56, "DD-r²SCAN": 2.91, "HISS": 2.61, "r²SCAN": 2.32}]}, {"quantity": "the mean of the two charges' relaxation energies, in eV", "methods_and_checks": ["DFT, in supercells of 120 to 224 sites, with the screened hybrid HSE06, r²SCAN with 1/ε∞ of exact exchange (DD-r²SCAN), the middle-range hybrid HISS and plain r²SCAN. Each has its own band edges and its own curves, along the line between the two charges' minima. A small v is a vacancy. These missed their lab check: 20 in HSE06, mostly in GaN, were too large by 0.17 eV on average (53% of their mean), as an offset and not a factor, though changes within a host were good to 28%."], "members": [{"member": "(+1/0)", "note": "Its own record has further notes. HSE06's, DD-r²SCAN's, HISS's and r²SCAN's rest on an extended curve.", "HISS": 1.29}, {"member": "(0/-1)", "HSE06": 0.55, "DD-r²SCAN": 0.57, "HISS": 0.63, "r²SCAN": 0.47}]}, {"quantity": "the classical barrier to capturing an electron, in eV, where the level is in the gap and the curves give one under 2.5", "methods_and_checks": ["DFT, in supercells of 120 to 224 sites, with the screened hybrid HSE06, r²SCAN with 1/ε∞ of exact exchange (DD-r²SCAN), the middle-range hybrid HISS and plain r²SCAN. Each has its own band edges and its own curves, along the line between the two charges' minima. A small v is a vacancy. These missed their lab check: half of 16 in HSE06 were 0.12 to 2.3 eV where the measured activation energy is under 0.09, so a high one doesn't show that the real capture is slow."], "members": [{"member": "(+1/0)", "note": "Its own record has further notes. HSE06's is over 2.5."}, {"member": "(0/-1)", "HSE06": 0.01, "DD-r²SCAN": 0.02}]}, {"quantity": "the classical barrier to capturing a hole, in eV, where the level is in the gap and the curves give one under 2.5", "methods_and_checks": ["DFT, in supercells of 120 to 224 sites, with the screened hybrid HSE06, r²SCAN with 1/ε∞ of exact exchange (DD-r²SCAN), the middle-range hybrid HISS and plain r²SCAN. Each has its own band edges and its own curves, along the line between the two charges' minima. A small v is a vacancy. These missed their lab check: half of 16 in HSE06 were 0.12 to 2.3 eV where the measured activation energy is under 0.09, so a high one doesn't show that the real capture is slow."], "members": [{"member": "(+1/0)", "note": "Its own record has further notes. HSE06's, DD-r²SCAN's, HISS's and r²SCAN's rest on an extended curve."}, {"member": "(0/-1)"}]}]}